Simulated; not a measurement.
{"formula": "Zn2PaPuO8", "space_group": "Cmmm", "property": "magnetic ground state among collinear orders", "method": {"name": "r²SCAN", "program": "dft", "known_error": "On compounds of Ce, Yb and the actinides in our tests, it told rightly whether a magnet has a net moment or is an antiferromagnet in 29 of 41, and gave moments to 30 of 43 that have no magnetic order."}, "notes": ["The moments are spins alone, and a site's is that within a sphere whose radius is about 0.4 of its atom's shortest bond.", "A label such as O2 counts that element's sites, in the structure's order.", "The values with spin–orbit coupling rest on a further run, with no atom moved and the spins started along c. All the others leave it out. A small change in an actinide's spin doesn't show that the coupling matters little.", "Few compounds of Pa have been made, so a missing competing phase is likelier than usual.", "A partly filled 5f shell has several states in r²SCAN, and a calculation can end in one that is up to 0.1 eV per atom above the lowest, with another gap and another ranking of the magnetic orders.", "The moments on plutonium are the spins alone, without the orbital moment, which opposes the spin and is usually as large or larger. The real moments on plutonium, and their order, may be quite different, or they may vanish.", "r²SCAN puts the filled 5f levels of plutonium too high and the empty ones too low, so the real gap may be much wider than r²SCAN's, as it was by 1.5 to 2 eV in our tests of three dioxides.", "With spin–orbit coupling a gap in r²SCAN is usually too narrow, so it needn't be nearer the real one than the gap without."], "caution": "Some of these results are doubtful; see the notes after them.", "values": {"magnetic_order": "ferromagnetic", "kind_of_order_is_decided_in_this_method": false, "net_moment_μB_per_formula_unit": 1.0, "magnetisation_T": 0.076, "site_moments_μB": {"Pu": 1.03, "O2": -0.05, "O3": -0.05}, "with_spin_orbit": {"sizes_of_spin_moments_μB": {"Pu": 0.93}, "net_spin_moment_μB_per_formula_unit": 0.94}, "without_it_on_the_same_k_points": {"sizes_of_spin_moments_μB": {"Pu": 1.03}, "net_spin_moment_μB_per_formula_unit": 1.0}, "list_of_orders": [{"order": "parallel spins", "energy_meV_per_magnetic_atom": 0}, {"order": "spins opposed in none of the Pu–Pu pairs at 4.65 Å and all at 7.11 Å", "energy_meV_per_magnetic_atom": 0.0}, {"order": "spins opposed in half of the Pu–Pu pairs at 4.65 Å and none at 7.11 Å", "energy_meV_per_magnetic_atom": 0.1}, {"order": "spins opposed in half of the Pu–Pu pairs at 4.65 Å and all at 7.11 Å", "energy_meV_per_magnetic_atom": 0.2}, {"order": "spins opposed in all of the Pu–Pu pairs at 4.65 Å and all at 7.11 Å", "energy_meV_per_magnetic_atom": 0.5}]}, "structure": {"cell": {"a": 6.393, "b": 6.759, "c": 7.112}, "sites": [["Zn", "4k", 0, 0, 0.2221], ["Pa", "2b", 0.5, 0, 0], ["Pu", "2c", 0.5, 0, 0.5], ["O", "4i", 0, 0.1981, 0], ["O", "4j", 0, 0.231, 0.5], ["O", "8o", 0.2982, 0, 0.264]], "relaxed_in": "r²SCAN", "starting_structure": "a calculated one from the Alexandria database"}, "ground_state": {"method": "r²SCAN", "program": "dft", "energy_above_hull_meV_per_atom": 87}, "notes_on_the_results": {"notes": ["By their coarse meshes of k-points, the list's energies can be several meV off.", "The lowest orders that were compared lie within 1 meV per magnetic atom of each other, so in this method the crystal would order only below about 10 K, if at all, unless other pairs of spins couple more strongly.", "The magnetic order is undecided, since the lowest states are too close to rank with confidence. One of them has opposed spins and no net moment, and the values are for another.", "This is the lowest state found from seven collinear starts. The list's distances and energies, per Pu, are from rougher runs with fewer k-points, on the structure relaxed from parallel spins. With the full k-points, and relaxed only where that promised a gain, the best other state lies within 0.1 meV per Pu of it. The gap depends on the order: in r²SCAN and on the same k-points, another state, with opposed spins and no net moment, has a gap that is 0.06 eV wider. In the rougher runs, an opposed order at +0.2 meV per Pu has a gap in r²SCAN that is 0.11 eV wider than parallel spins'. The list leaves out further states, from +0.7 up."]}}